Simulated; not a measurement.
{"formula": "Y4As2PTe", "space_group": "P2/m", "property": "optical response and colour of a metal", "method": {"name": "r²SCAN+rVV10", "program": "dft", "known_error": "In our tests on 21 metals, its reflectance near 633 nm missed the measured one by 4 percentage points in the median, but by 19 to 28 in copper, TiN and AuAl₂, and in an earlier test by 38 in VN."}, "notes": ["The spectrum is that of independent particles, without local fields or spin–orbit coupling. The free electrons' damping isn't calculated, but taken as 0.1 eV. The transitions between bands are smeared by 0.1 eV, and their lifetimes, which would smooth peaks and dips, are left out.", "A reflectance is a flat surface's at normal incidence, and the colour is that of its mirror reflection in daylight. They and ε are means over polarisations. The film is free-standing and has that mean ε, and the sunlight is AM1.5G. The sphere is far smaller than the wavelength, and a value for a range is a mean over photon energy.", "The lowest plasmon is taken as the first energy at which ε₁ rises through zero with an ε₂ under 2, or under 5 if that zero is sharp. The strongest peak of energy loss can lie far higher."], "values": {"unscreened_plasma_energy_of_free_electrons_eV": 3.8, "least_unscreened_plasma_energy_over_polarisations_eV": 3.69, "polarisation_of_plasmon_and_onset": "none, as they are those of the mean ε", "lowest_plasmon_eV": 1.12, "interband_onset_eV": null, "width_of_clear_window_above_plasmon_eV": 0.31, "reflectance_percent": {"450 nm": 35, "550 nm": 32, "633 nm": 29, "650 nm": 29}, "permittivity_at_633_nm": {"ε1": 8.5, "ε2": 5.5}, "interband_ε2": {"0.5 eV": 2.2, "0.75 eV": 0.74, "1 eV": 0.26, "1.25 eV": 0.21, "1.5 eV": 2.0, "2 eV": 5.3, "3 eV": 9.6, "5 eV": 9.6}, "colour_CIELAB": {"L*": 63, "a*": -1, "b*": -4, "C*": 4}, "sunlight_absorbed_by_an_opaque_piece_percent": 63, "daylight_through_a_10_nm_film_percent": 48, "width_of_hyperbolic_range_eV": 0.0, "absorption_of_a_small_sphere_in_water_um2_per_um3": {"400 to 700 nm": 9.9, "700 to 1350 nm": 11}, "mean_interband_ε2_from_800_to_2500_nm": 0.87}, "structure": {"cell": {"a": 7.154, "b": 4.125, "c": 7.194, "beta": 109.23}, "sites": [["Y", "2m", 0.2466, 0, 0.7623], ["Y", "2n", 0.2355, 0.5, 0.2303], ["As", "1a", 0, 0, 0], ["As", "1f", 0, 0.5, 0.5], ["P", "1e", 0.5, 0.5, 0], ["Te", "1g", 0.5, 0, 0.5]], "relaxed_in": "r²SCAN+rVV10", "starting_structure": "a calculated one from the Alexandria database"}, "ground_state": {"method": "r²SCAN+rVV10", "program": "dft", "energy_above_hull_meV_per_atom": 39, "magnetic_order": "none"}, "notes_on_the_results": {"notes": ["The free electrons' plasma energy is 3.80 eV (3.9 along b, 3.8 at 5° from a and 3.7 nearly perpendicular to the ab plane). With the transitions between bands, the lowest plasmon lies at 1.12 eV, where the mean ε₁ rises through zero and ε₂, with the free electrons' part, is 1.2.", "Up to 8 eV, the mean ε₂ of the transitions between bands has local peaks of 2.5 at 0.6 eV, 9.6 at 3.0 eV and 9.8 at 4.6 eV. It is already over 1 at 0.3 eV, the lowest energy that is looked at, so no onset is given. But it falls under 1 higher up. Counting only energies below 5 eV, it stays there longest from 0.71 eV, and that stretch ends at 1.43 eV. It stays under 1 from the plasmon up to 1.43 eV, which is a clear window of 0.31 eV.", "Between 0.5 and 5 eV, a small sphere of it in water absorbs with its most prominent peak at 1.01 eV, where its cross-section for each volume is 54 μm² per μm³ and ε is −3.8 + 1.6i for the polarisation that absorbs most. The sphere's plasmon needs ε₁ near −3.5 and a small ε₂.", "From 5.86 eV to 5.94 eV, ε₁ is negative for one polarisation and positive for another, and that is the widest of several such stretches. But to count as hyperbolic it has to be larger in size than ε₂ in both, and no such range is 0.05 eV wide. Within that stretch it comes nearest at 5.90 eV, where ε is −0.20 + 9.1i at 31° from a and 0.22 + 9.1i along b."]}, "run_times": {"this_property": ["r²SCAN+rVV10 single point with independent-particle optics (8 atoms, 288 k-points, 72-point k-mesh for the optics, 125 bands, k·p interpolation between the k-points): 28 s on 16 vCPUs (AMD EPYC)."]}}